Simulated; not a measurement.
{"formula": "MgFeRh4Al2", "space_group": "P4/mmm", "property": "plasma frequency and Fermi velocity", "method": {"name": "r²SCAN", "program": "The DFT code and BoltzTraP2 26.3.1", "known_error": "In our tests on 28 metals, its plasma frequencies missed the measured ones by 13% in the median and were mostly too high, most of all in the magnets Fe and FeSn, at 1.7 and 2.6 times the measured."}, "notes": ["BoltzTraP2 interpolated the bands from 189 irreducible k-points. The sums over the Fermi surface are at 300 K, without spin–orbit coupling. The plasma frequency is Drude's, unscreened. All electrons are taken to have one mean free path λ, which isn't calculated. Correlations that make electrons heavier are left out.", "These are the figures of the magnetic order that is given, and can change much with that order.", "The remaining notes are on the crystal's structure and ground state.", "r²SCAN can give a metal moments that are too large, or that the real one lacks, and can choose the wrong order."], "values": {"plasma_frequency_eV": 4.27, "rms_fermi_velocity_1e5_m_per_s": 7.74, "resistivity_times_mean_free_path_1e-16_ohm_m2": 22.7, "lowest_plasma_frequency_eV": 3.83, "highest_plasma_frequency_eV": 4.47, "resistivity_times_mean_free_path_along_best_axis_1e-16_ohm_m2": 20.7, "resistivity_times_mean_free_path_along_worst_axis_1e-16_ohm_m2": 28.3, "spin_polarisation_of_current_percent": 41}, "structure": {"cell": {"a": 4.24, "c": 6.012}, "sites": [["Mg", "1a", 0, 0, 0], ["Fe", "1d", 0.5, 0.5, 0.5], ["Rh", "4i", 0, 0.5, 0.2563], ["Al", "1b", 0, 0, 0.5], ["Al", "1c", 0.5, 0.5, 0]], "relaxed_in": "r²SCAN", "starting_structure": "a calculated one from the Open Quantum Materials Database"}, "ground_state": {"method": "r²SCAN", "program": "dft", "energy_above_hull_meV_per_atom": 0, "magnetic_order": "ferromagnetic"}, "notes_on_the_results": {"notes": ["The plasma frequency is 4.47 eV in the ab plane and 3.83 along c, with a root mean square of 4.27.", "The resistivity times λ is 20.7 × 10⁻¹⁶ Ω m² in the ab plane and 28.3 along c, with a harmonic mean of 22.7.", "The mean plasma frequency is 3.58 eV for the majority spin and 2.32 eV for the minority spin, which add in squares. In these sums the two spins have 0.07 and 0.08 states per eV and atom, with root-mean-square velocities of 9.55 and 5.74 × 10⁵ m/s. With one relaxation time, the current's spin polarisation is 41%, in favour of the majority spin."]}, "run_times": {"this_property": ["r²SCAN single point with band energies, 3 runs (8 atoms, 810 k-points, spin-polarised): from 10 s (bands at 75 k-points) to 18 s (bands at 320 k-points) on 16 vCPUs (AMD EPYC), summing to 43 s.", "BoltzTraP2, band interpolation and Boltzmann transport, 2 runs (8 atoms): 19 s (11 bands, 189 irreducible k-points) and 20 s (12 bands, 75 irreducible k-points) on 4 vCPUs (AMD EPYC).", "Together these used 14 vCPU-minutes."]}}